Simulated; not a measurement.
{"formula": "Sc2ZrGa4", "space_group": "I4/mmm", "property": "optical response and colour of a metal", "method": {"name": "r²SCAN", "program": "dft", "known_error": "In our tests on 21 metals, its reflectance near 633 nm missed the measured one by 4 percentage points in the median, but by 19 to 28 in copper, TiN and AuAl₂, and in an earlier test by 38 in VN."}, "notes": ["The spectrum is that of independent particles, without local fields or spin–orbit coupling. The free electrons' damping isn't calculated, but taken as 0.1 eV. The transitions between bands are smeared by 0.1 eV, and their lifetimes, which would smooth peaks and dips, are left out.", "A reflectance is a flat surface's at normal incidence, and the colour is that of its mirror reflection in daylight. They and ε are means over polarisations. The film is free-standing and has that mean ε, and the sunlight is AM1.5G. The sphere is far smaller than the wavelength, and a value for a range is a mean over photon energy. The dip is the lowest clear local minimum from 390 to 750 nm, and its place is only rough.", "The lowest plasmon is taken as the first energy at which ε₁ rises through zero with an ε₂ under 2, or under 5 if that zero is sharp. The strongest peak of energy loss can lie far higher. Over 8 eV ε₁ often grazes zero, so the plasmon can be many eV wide, and another zero could have counted. Its energy hasn't been tested against measurement."], "structure": {"cell": {"a": 6.625, "c": 5.948}, "sites": [["Sc", "4d", 0, 0.5, 0.25], ["Zr", "2a", 0, 0, 0], ["Ga", "8h", 0.3061, 0.3061, 0]], "relaxed_in": "r²SCAN", "starting_structure": "a calculated one from the Alexandria database"}, "values": {"unscreened_plasma_energy_of_free_electrons_eV": 4.49, "least_unscreened_plasma_energy_over_polarisations_eV": 4.27, "polarisation_of_plasmon_and_onset": "along c", "lowest_plasmon_eV": 14.55, "interband_onset_eV": null, "reflectance_percent": {"450 nm": 47, "550 nm": 43, "633 nm": 51, "650 nm": 51}, "permittivity_at_633_nm": {"ε1": 2.5, "ε2": 19}, "dip_in_reflectance": {"wavelength_nm": 540, "reflectance_percent": 43}, "interband_ε2": {"0.5 eV": 30, "0.75 eV": 15, "1 eV": 11, "1.25 eV": 12, "1.5 eV": 17, "2 eV": 18, "3 eV": 15, "5 eV": 12}, "colour_CIELAB": {"L*": 73, "a*": 5, "b*": -1, "C*": 5}, "sunlight_absorbed_by_an_opaque_piece_percent": 49, "daylight_through_a_10_nm_film_percent": 29, "width_of_hyperbolic_range_eV": 0.0, "absorption_of_a_small_sphere_in_water_um2_per_um3": {"400 to 700 nm": 13, "700 to 1350 nm": 7.0}, "mean_interband_ε2_from_800_to_2500_nm": 15}, "ground_state": {"method": "r²SCAN", "program": "dft", "energy_above_hull_meV_per_atom": 86, "magnetic_order": "none"}, "notes_on_the_results": {"notes": ["The free electrons' plasma energy is 4.49 eV (4.3 across c and 4.9 along c). The plasmon is given for light polarised along c, where the crystal conducts best. That polarisation's ε₁ first rises through zero at 1.09 eV, but with an ε₂ of 8.4 that is too damped to count as a plasmon. The lowest zero that is sharp, or has little loss, is the plasmon at 14.55 eV.", "Up to 8 eV, the mean ε₂ of the transitions between bands has a local peak of 21 at 1.8 eV. For light polarised along c, the ε₂ of the transitions between bands is already over 1 at 0.3 eV, the lowest energy that is looked at, so no onset is given. A clear window, in which it stays under 1 just above the plasmon, is looked for only where the plasmon lies under 5 eV.", "At 633 nm, depending on the polarisation, it reflects 52% across c and 49% along c, a contrast of 3 points.", "Between 0.5 and 5 eV, a small sphere of it in water absorbs with its most prominent peak at 1.04 eV, where its cross-section for each volume is 9.7 μm² per μm³ and ε is −3.1 + 7.5i for the polarisation that absorbs most. By 5 eV that cross-section has risen further, to 45. The sphere's plasmon needs ε₁ near −3.5 and a small ε₂.", "From 3.71 eV to 4.84 eV, ε₁ is negative for one polarisation and positive for another, and that is the widest of several such stretches. But to count as hyperbolic it has to be larger in size than ε₂ in both, and no such range is 0.05 eV wide. Within that stretch it comes nearest at 3.96 eV, where ε is 3.7 + 14i across c and −2.5 + 13i along c."]}, "run_times": {"this_property": ["r²SCAN single point with independent-particle optics (7 atoms, 8×8×8 k-mesh, 99 bands, k·p interpolation between the k-points): 66 s on 4 vCPUs (Intel Xeon)."]}}